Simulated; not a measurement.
{"formula": "Sc2Zn3Al", "space_group": "Fmmm", "property": "orbital make-up of the electronic states", "method": {"name": "r²SCAN, with Löwdin's projections of the states", "program": "our DFT code", "known_error": "In our tests on 61 crystals, our DFT code and VASP agreed within 0.05 eV on a centre and 1 point on a share nine times in ten, but another choice of orbitals often changes a share by 10 to 60% of itself, and typically moves a centre by 0.1 eV, or by 0.3 for an early metal's d and 0.7 for a metal's p."}, "notes": ["Our DFT code projects the states on free atoms' orbitals, made orthogonal by Löwdin's method, and our own script averages over energy, so counts and shares are approximate.", "A shell's centre is the mean energy of the middle 80% of its filled states, over all its element's atoms, and its marks are the means around their 10% and 90% points. Its count includes its share of the bonds, so a formally empty shell has one too.", "In our tests against measurement (in arXiv:1505.05245 and arXiv:2007.11150), r²SCAN put the d states of Zn and Cd 1.6 to 3.2 eV too high.", "Energies are from the Fermi level, and states are counted down to −17 eV. A shell may have gaps between its marks, so its centre is a mean and needn't be a level. Weight in a distant band can pull a mark far out, and the centre too.", "Densities of states are of both spins, and are converged to about 5%, except beside narrow peaks and in dips. Those at the Fermi level are averaged over about 0.1 eV, so beside a steep edge they take in its tail.", "The rest of the states lies in shells that aren't named, such as most elements' outer s, or in no orbital, as between the atoms. Most metals' empty p shells aren't projected on, so their neighbours' counts and shares take in part of that weight.", "The d shell of Sc is wide enough to take in part of the neighbours' states, so its weight in the filled states and at the Fermi level can be too high."], "caution": "The crystal's structure or ground state is in some doubt; see the notes after the results.", "values": {"filled_shells": {"Sc 3d": {"electrons_per_atom": 2.1, "centre_eV": -1.63, "lower_mark_eV": -5.2, "upper_mark_eV": -0.2}, "Zn 3d": {"electrons_per_atom": 9.9, "centre_eV": -7.37, "lower_mark_eV": -7.8, "upper_mark_eV": -7.0}, "Al 3p": {"electrons_per_atom": 3.2, "centre_eV": -2.54, "lower_mark_eV": -6.2, "upper_mark_eV": -0.7}}, "states_at_the_fermi_level_per_eV_per_atom": 0.53, "mean_states_per_eV_per_atom_in_ranges_from_the_fermi_level": {"−1.5 to 0 eV": 0.57, "−0.3 to 0 eV": 0.57, "0 to 0.3 eV": 0.54, "0 to 1.5 eV": 0.46}, "shares_at_the_fermi_level_percent": {"Sc 3d": 66, "Al 3p": 11, "Zn 3d": 2, "the rest": 22}, "states_at_the_fermi_level_per_eV_per_atom_of_its_element": {"Sc 3d": 1.06, "Zn 3d": 0.016, "Al 3p": 0.34}}, "structure": {"cell": {"a": 6.388, "b": 8.694, "c": 15.052}, "sites": [["Sc", "8f", 0.25, 0.25, 0.25], ["Sc", "8g", 0.2472, 0, 0], ["Zn", "8i", 0, 0, 0.1655], ["Zn", "16m", 0, 0.2489, 0.0826], ["Al", "8i", 0, 0, 0.3335]], "relaxed_in": "r²SCAN", "starting_structure": "a calculated one from the Alexandria database"}, "ground_state": {"method": "r²SCAN", "program": "our DFT code", "energy_above_hull_meV_per_atom": 8, "magnetic_order": "ferromagnetic"}, "notes_on_the_results": {"notes": ["Within 1.5 eV of the Fermi level the density of states, per eV and atom and averaged over about 0.1 eV, is highest (0.77) at −1.00 eV. It stays above half of that from −1.88 to +0.93 eV, which reaches beyond those 1.5 eV. Within 1.5 eV of the Fermi level it is lowest (0.35) at +1.20 eV.", "The remaining notes are on the crystal's structure and ground state.", "DFT often gives a metal weak moments that the real one lacks, so this one's may not be real."]}, "run_times": {"this_property": ["Our DFT code, r²SCAN single point with density of states (12 atoms, 7×7×7 k-mesh, 14×14×14 k-mesh for the density of states, spin-polarised): 1.7 min on 16 vCPUs (AMD EPYC)."]}}